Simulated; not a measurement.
{"material": "amorphous Sc₀.₇Ca₀.₃O₁.₃₅ on 4H-SiC", "family": "amorphous insulators on GaN and silicon carbide", "design": {"channel": "4H-SiC", "host": "Sc", "guest": "Ca", "share": 0.3, "nitrogen": 0}, "what": "one cell of amorphous Sc₀.₇Ca₀.₃O₁.₃₅", "formula": "Ca14Sc32O62", "method": "Quenched from the melt with the learned potential PET-MAD, which also gave the vibrations, and relaxed with its cell in r²SCAN (our DFT code). The gap with vibrations is from one snapshot, so its difference from the gap at rest is noisy. A gap is at Γ. It passes over one filled level for every 20 anions, and up to as many empty ones that are spread over fewer than ten atoms. Our DFT code is version 0.2.0, and VASP is version 6.6.1, in our patched build r10. PET-MAD gives forces in two ways, as the gradient of its energy and by a quicker direct prediction, which needn't agree with it. This cell was quenched with the gradient, and the glasses in the method's own check against measurements with the direct forces. The optical permittivity is from r²SCAN in VASP.", "check_against_measurements": {"summary": "Barriers for holes were compared with 18 photoemission values from three groups, mostly of simple oxides on GaN. A change of insulator within one group's values was 0.63 eV off, against 1.03 eV for predicting no change, but among the metal oxides alone it was hardly better than predicting no change. Barriers for electrons failed the same check (1.6 eV off, no better than no change), and oxynitrides, the interface's own dipole and the other properties are unchecked.", "properties": {"barrier for holes": {"bar": "missed, with an error in a change of 0.63 eV, where 0.5 was allowed and predicting no change gives 1.03", "least_change_taken_as_resolved": "0.65 eV"}}, "failed": {"barrier for electrons": "an error in a change of 1.63 eV, against a bar of 0.50 and 1.60 for predicting no change"}}, "known_limit": "Against 12 measured cases on GaN and SiC, ten of this method's conduction edges were within about 0.8 eV, as often high as low. MgO's was about 3 eV too low, and that of an oxide of Al and Ti 1.5 eV too high. So a change in the barrier for electrons between insulators was no better than predicting none.", "caveats": ["By our own rule, a cell is partly crystallised if its cations' strongest Bragg peak is over half a perfect crystal's. Glassy ones have 0.15 to 0.4 of it, and some lie between.", "The hybrid's gaps of these glasses can miss those of real films by about 2 eV either way. Silica's is 9.9 eV against a measured 8.9 (Afanas'ev and Stesmans, 2000), and MgO's barriers on GaN are 2.3 eV for holes and 0.1 for electrons, against a measured 1.2 and 2.8 (Supardan and colleagues, 2019)."], "quench_ps": 13.8, "partly_crystallised": false, "density_g_cm3": 3.386, "optical_permittivity_zz": 3.717, "gap_ev": {"r2scan": 4.309, "hse06": 5.379, "dielectric_dependent_pbe0": 6.3, "dielectric_dependent_pbe0_with_vibrations": 6.08}, "cations": {"Ca": {"anions_around": 6.0, "median_bond_angstrom": 2.379}, "Sc": {"anions_around": 5.469, "median_bond_angstrom": 2.083}}, "largest_force_left_ev_angstrom": 0.05, "structure_from_learned_potential": {"lattice_angstrom": [[11.357, 0.0, 0.0], [0.0, 11.357, 0.0], [0.0, 0.0, 11.357]], "sites_fractional": [["Sc", 0.535, 0.6211, 0.2361], ["Ca", 0.7722, 0.1684, 0.6455], ["Sc", 0.1775, 0.1413, 0.5334], ["O", 0.275, 0.2049, 0.8463], ["Ca", 0.2601, 0.0352, 0.2642], ["O", 0.6704, 0.9957, 0.2871], ["Ca", 0.0746, 0.2106, 0.8023], ["Sc", 0.3123, 0.0484, 0.7598], ["O", 0.5161, 0.6804, 0.6785], ["O", 0.0029, 0.5577, 0.6284], ["O", 0.2243, 0.6852, 0.0451], ["Sc", 0.37, 0.9557, 0.5077], ["O", 0.7052, 0.7835, 0.4957], ["O", 0.7758, 0.4905, 0.0822], ["O", 0.7394, 0.763, 0.015], ["O", 0.0778, 0.2816, 0.5967], ["Sc", 0.6792, 0.4106, 0.4449], ["Sc", 0.7549, 0.8854, 0.1637], ["Ca", 0.5622, 0.1698, 0.3182], ["Sc", 0.1287, 0.2508, 0.2456], ["Ca", 0.3625, 0.3847, 0.3942], ["Ca", 0.2026, 0.4627, 0.612], ["O", 0.228, 0.2242, 0.3859], ["O", 0.1389, 0.7026, 0.32], ["Sc", 0.7875, 0.4219, 0.892], ["O", 0.63, 0.7719, 0.2365], ["O", 0.6479, 0.526, 0.5756], ["Ca", 0.5815, 0.9478, 0.7385], ["Sc", 0.3528, 0.3445, 0.1182], ["O", 0.8185, 0.3251, 0.5174], ["O", 0.8881, 0.8141, 0.2509], ["O", 0.4677, 0.3202, 0.2428], ["O", 0.3841, 0.3801, 0.6465], ["O", 0.9774, 0.7836, 0.0043], ["O", 0.3878, 0.9017, 0.6802], ["Sc", 0.6173, 0.7071, 0.8931], ["O", 0.7038, 0.5581, 0.327], ["Sc", 0.8521, 0.8777, 0.9001], ["O", 0.4426, 0.8035, 0.4462], ["Sc", 0.8437, 0.4597, 0.2438], ["Sc", 0.9415, 0.3877, 0.6261], ["O", 0.8745, 0.3095, 0.7706], ["O", 0.277, 0.4381, 0.9892], ["O", 0.4337, 0.023, 0.3571], ["O", 0.9584, 0.8033, 0.769], ["Sc", 0.5358, 0.4966, 0.715], ["Sc", 0.3593, 0.1098, 0.9977], ["O", 0.9378, 0.5663, 0.3774], ["O", 0.5924, 0.3017, 0.7389], ["O", 0.9969, 0.2331, 0.9968], ["O", 0.7131, 0.8119, 0.7919], ["Sc", 0.0664, 0.6582, 0.4925], ["Sc", 0.3645, 0.5947, 0.9869], ["O", 0.9889, 0.3571, 0.2728], ["O", 0.1706, 0.8997, 0.1454], ["O", 0.3935, 0.7361, 0.2286], ["O", 0.6079, 0.062, 0.5709], ["O", 0.4706, 0.0685, 0.8493], ["O", 0.655, 0.5361, 0.8469], ["O", 0.0369, 0.0985, 0.2662], ["Sc", 0.0953, 0.5128, 0.2878], ["Sc", 0.0946, 0.9115, 0.8011], ["O", 0.2397, 0.6864, 0.5723], ["O", 0.3801, 0.5496, 0.8096], ["Ca", 0.0508, 0.0382, 0.0672], ["Sc", 0.3113, 0.6807, 0.3896], ["Sc", 0.4854, 0.2339, 0.6132], ["O", 0.4106, 0.9717, 0.1127], ["O", 0.8265, 0.003, 0.0508], ["O", 0.2512, 0.1852, 0.1213], ["O", 0.2391, 0.9838, 0.9227], ["O", 0.7334, 0.3206, 0.2832], ["O", 0.2037, 0.5148, 0.4269], ["Ca", 0.075, 0.4198, 0.0063], ["Sc", 0.3048, 0.3774, 0.8291], ["Sc", 0.8209, 0.7031, 0.3707], ["Sc", 0.4905, 0.8835, 0.2603], ["O", 0.2142, 0.4086, 0.2109], ["O", 0.2011, 0.9775, 0.4522], ["O", 0.3458, 0.1241, 0.595], ["Sc", 0.5911, 0.1971, 0.8795], ["O", 0.484, 0.5233, 0.0985], ["O", 0.4584, 0.5712, 0.3944], ["O", 0.4508, 0.7533, 0.9386], ["O", 0.7235, 0.2748, 0.9743], ["O", 0.1433, 0.0427, 0.6927], ["Sc", 0.7044, 0.9632, 0.4587], ["Ca", 0.8281, 0.7178, 0.6534], ["Ca", 0.6172, 0.3682, 0.1158], ["Sc", 0.8475, 0.146, 0.9442], ["O", 0.971, 0.0227, 0.8726], ["O", 0.0013, 0.5725, 0.1418], ["O", 0.2072, 0.7732, 0.8144], ["O", 0.9218, 0.536, 0.902], ["O", 0.4714, 0.2543, 0.0051], ["O", 0.9409, 0.7743, 0.4923], ["Ca", 0.0687, 0.6339, 0.8129], ["Ca", 0.879, 0.2017, 0.3542], ["O", 0.8518, 0.0466, 0.4809], ["O", 0.7222, 0.083, 0.8234], ["Ca", 0.0082, 0.9313, 0.3858], ["Sc", 0.5628, 0.6762, 0.5112], ["Sc", 0.8728, 0.6375, 0.0357], ["Sc", 0.3428, 0.7301, 0.7152], ["Sc", 0.0912, 0.7456, 0.1441], ["Sc", 0.3061, 0.8484, 0.0246], ["O", 0.5447, 0.2998, 0.469], ["O", 0.1396, 0.4198, 0.8002]]}, "structure_after_r2scan": {"lattice_angstrom": [[11.095, -0.08, 0.289], [-0.08, 11.162, -0.205], [0.289, -0.205, 11.861]], "sites_fractional": [["Sc", 0.58, 0.6118, 0.2303], ["Ca", 0.7803, 0.1637, 0.6375], ["Sc", 0.1801, 0.1411, 0.5249], ["O", 0.2756, 0.2173, 0.8359], ["Ca", 0.2667, 0.0292, 0.247], ["O", 0.7232, 0.0384, 0.2929], ["Ca", 0.0785, 0.239, 0.7909], ["Sc", 0.3056, 0.0613, 0.744], ["O", 0.4827, 0.6605, 0.6779], ["O", 0.9688, 0.5504, 0.6456], ["O", 0.2065, 0.6806, 0.0288], ["Sc", 0.38, 0.9509, 0.4854], ["O", 0.6834, 0.7896, 0.5118], ["O", 0.7376, 0.5316, 0.1318], ["O", 0.7341, 0.7481, 0.9866], ["O", 0.0945, 0.2936, 0.5865], ["Sc", 0.6759, 0.4088, 0.4425], ["Sc", 0.7842, 0.8981, 0.1787], ["Ca", 0.5577, 0.1485, 0.327], ["Sc", 0.1319, 0.248, 0.2519], ["Ca", 0.3672, 0.3795, 0.3716], ["Ca", 0.2256, 0.4519, 0.6197], ["O", 0.2354, 0.2147, 0.378], ["O", 0.1407, 0.7046, 0.3153], ["Sc", 0.811, 0.4228, 0.8538], ["O", 0.6366, 0.7882, 0.2039], ["O", 0.6518, 0.5304, 0.5724], ["Ca", 0.582, 0.9501, 0.7107], ["Sc", 0.3597, 0.3419, 0.1184], ["O", 0.8076, 0.3119, 0.5032], ["O", 0.8502, 0.8443, 0.3293], ["O", 0.467, 0.2745, 0.2272], ["O", 0.404, 0.388, 0.6756], ["O", 0.931, 0.8011, 0.1014], ["O", 0.3884, 0.919, 0.659], ["Sc", 0.6002, 0.6936, 0.8898], ["O", 0.7116, 0.5741, 0.3507], ["Sc", 0.8125, 0.8876, 0.8963], ["O", 0.3858, 0.7665, 0.4894], ["Sc", 0.8453, 0.4733, 0.2557], ["Sc", 0.9408, 0.3844, 0.5903], ["O", 0.8891, 0.3111, 0.7375], ["O", 0.2783, 0.4426, 0.0065], ["O", 0.4444, 0.9677, 0.3199], ["O", 0.9457, 0.7923, 0.8043], ["Sc", 0.5528, 0.4922, 0.7197], ["Sc", 0.3494, 0.1174, 0.9763], ["O", 0.9429, 0.5529, 0.4054], ["O", 0.6148, 0.2946, 0.7225], ["O", 0.9902, 0.2454, 0.9788], ["O", 0.6839, 0.8148, 0.7912], ["Sc", 0.0619, 0.6411, 0.5218], ["Sc", 0.3747, 0.5968, 0.0334], ["O", 0.9893, 0.3553, 0.2738], ["O", 0.1721, 0.8994, 0.1237], ["O", 0.3993, 0.7084, 0.2122], ["O", 0.6045, 0.0671, 0.5463], ["O", 0.4677, 0.0759, 0.8252], ["O", 0.7035, 0.5526, 0.8066], ["O", 0.0393, 0.0915, 0.2609], ["Sc", 0.0955, 0.5146, 0.2999], ["Sc", 0.0809, 0.9205, 0.7972], ["O", 0.1896, 0.6537, 0.6343], ["O", 0.4633, 0.5359, 0.8761], ["Ca", 0.0627, 0.053, 0.0579], ["Sc", 0.318, 0.6678, 0.3636], ["Sc", 0.4947, 0.2349, 0.6064], ["O", 0.3969, 0.9815, 0.0739], ["O", 0.7921, 0.0123, 0.0463], ["O", 0.2368, 0.1876, 0.1101], ["O", 0.2177, 0.0024, 0.9076], ["O", 0.73, 0.3322, 0.2824], ["O", 0.2076, 0.5262, 0.4364], ["Ca", 0.0766, 0.4293, 0.017], ["Sc", 0.3299, 0.3889, 0.8501], ["Sc", 0.8242, 0.7033, 0.4181], ["Sc", 0.4801, 0.86, 0.168], ["O", 0.2289, 0.4116, 0.2299], ["O", 0.2114, 0.9755, 0.4437], ["O", 0.346, 0.1329, 0.5818], ["Sc", 0.5948, 0.2017, 0.8626], ["O", 0.4841, 0.4978, 0.1283], ["O", 0.473, 0.5667, 0.3801], ["O", 0.4542, 0.7607, 0.9886], ["O", 0.7282, 0.2946, 0.9503], ["O", 0.1327, 0.0491, 0.6854], ["Sc", 0.7286, 0.9601, 0.4419], ["Ca", 0.8144, 0.6931, 0.6848], ["Ca", 0.6268, 0.3508, 0.1152], ["Sc", 0.843, 0.1473, 0.9449], ["O", 0.9618, 0.0177, 0.8845], ["O", 0.9902, 0.5683, 0.162], ["O", 0.2205, 0.7933, 0.819], ["O", 0.9305, 0.5309, 0.9273], ["O", 0.4666, 0.264, 0.9827], ["O", 0.9455, 0.7708, 0.5282], ["Ca", 0.0815, 0.6278, 0.8095], ["Ca", 0.8656, 0.1885, 0.3383], ["O", 0.8702, 0.0488, 0.4913], ["O", 0.7286, 0.0772, 0.8167], ["Ca", 0.0158, 0.926, 0.4069], ["Sc", 0.5498, 0.6639, 0.5142], ["Sc", 0.8557, 0.6404, 0.0495], ["Sc", 0.3289, 0.7511, 0.6781], ["Sc", 0.0921, 0.7432, 0.1534], ["Sc", 0.2816, 0.8471, 0.9824], ["O", 0.5295, 0.3045, 0.4614], ["O", 0.1672, 0.4383, 0.8055]]}, "run_times": ["r²SCAN and HSE06 on the channel's crystal in our DFT code (8 atoms): 8 s on 16 vCPUs (Intel Xeon).", "melt and quench of the insulator on the channel with PET-MAD, 10 runs (281 atoms): 649 to 3,002 s each on 16 vCPUs (AMD EPYC, Intel Xeon).", "r²SCAN relaxation of the stack in our DFT code, 10 runs (377 atoms): 281 to 489 s each on 16 vCPUs (Intel Xeon).", "melt, quench and vibrations of the glass with PET-MAD, on its energy's gradient, 6 runs (108 atoms): 5,181 to 5,277 s each on 4 vCPUs (AMD EPYC).", "r²SCAN relaxation of the glass in our DFT code, 6 runs (108 atoms): 144 to 1,000 s each on 16 vCPUs (AMD EPYC, Intel Xeon).", "levels of the glass in our DFT code, once with HSE06 and twice with dielectric-dependent PBE0, 6 runs (108 atoms): 288 to 733 s each on 16 vCPUs (AMD EPYC, Intel Xeon)."]}